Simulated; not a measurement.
{"series": "Permittivity and gap: Ruddlesden–Popper Sr₂TiO₄ with n times 1 Pb for Sr, in the lowest arrangement found, stress-free", "what_changes": "the share", "about": "These values are gathered from the members' own records, and the series may have further members that aren't given here. A pair of members is compared in the methods that have both. The methods disagree on it if two put it in opposite orders, each by more than any stated margin, and it's otherwise too close to tell if one is within that margin. Signs are counted likewise. A percentage is null where the mean size is within the margin. Agreement between methods doesn't show that they're right.", "quantities": [{"quantity": "1000 over the mean static permittivity", "methods_and_checks": [{"for": ["n = 0"], "about": "DFT in VASP at 0 K, in small ordered cells, from structures that the learned potential PET-MAD proposed. Each functional has its own relaxations. A ferroelectric cell's permittivity is that of one frozen domain. So a dopant or strain that makes it more polar can lower it here, and yet raise it at room temperature, by bringing the Curie point nearer. No such permittivity has a check against measurements. Of the checks against measurements that bear on such cells, r²SCAN+rVV10 passed 2 and missed 2, as the members' records say."}, {"for": ["n = 1 in 4 formula units, Sr₇PbTi₄O₁₆", "n = 2 in 4 formula units, Sr₆Pb₂Ti₄O₁₆", "n = 4 in 4 formula units, Sr₄Pb₄Ti₄O₁₆"], "about": "DFT in VASP at 0 K, in small ordered cells, from structures that the learned potential PET-MAD proposed. Each functional has its own relaxations. A ferroelectric cell's permittivity is that of one frozen domain. So a dopant or strain that makes it more polar can lower it here, and yet raise it at room temperature, by bringing the Curie point nearer. No such permittivity has a check against measurements. Of the checks against measurements that bear on such cells, r²SCAN+rVV10 passed 2 and missed 3, as the members' records say. It missed the check of changes with doping and alloying. A doped cell is one arrangement in one shape of cell, either of which can decide the sign of a change."}], "members": [{"member": "n = 0", "r²SCAN+rVV10": 18.8, "PBEsol": 15.4, "LDA": 19.5}, {"member": "n = 1 in 4 formula units, Sr₇PbTi₄O₁₆", "note": "By formal charges, its ions' shifts give a polarisation in µC/cm² of 4.7 in r²SCAN+rVV10, 4.4 in PBEsol and 4.1 in the LDA. Its own record lists a doubt.", "r²SCAN+rVV10": 17.2, "PBEsol": 14.4, "LDA": 17.8}, {"member": "n = 2 in 4 formula units, Sr₆Pb₂Ti₄O₁₆", "note": "As the cell repeats, its added Pb atoms form endless rows of sites under 4 Å apart.", "r²SCAN+rVV10": 20.3, "PBEsol": 17.4, "LDA": 20.0}, {"member": "n = 4 in 4 formula units, Sr₄Pb₄Ti₄O₁₆", "note": "As the cell repeats, its added Pb atoms form endless sheets of sites under 4 Å apart.", "r²SCAN+rVV10": 28.8, "PBEsol": 26.7, "LDA": 27.6}], "agreement": {"margin": 0.4, "all methods": {"on_each_member's_sign": {"agree": 4, "disagree": 0}, "on_each_pair's_order": {"agree": 6, "disagree": 0}}, "PBEsol against r²SCAN+rVV10": {"on_each_member's_sign": {"agree": 4, "disagree": 0}, "on_each_pair's_order": {"agree": 6, "disagree": 0}, "mean_difference": -2.8, "mean_absolute_difference_as_percent_of_the_mean_size": 13.2, "mean_absolute_difference_in_changes_between_members_as_percent_of_their_mean_size": 11.0}, "LDA against r²SCAN+rVV10": {"on_each_member's_sign": {"agree": 4, "disagree": 0}, "on_each_pair's_order": {"agree": 6, "disagree": 0}, "mean_difference": -0.05, "mean_absolute_difference_as_percent_of_the_mean_size": 3.3, "mean_absolute_difference_in_changes_between_members_as_percent_of_their_mean_size": 18.2}}}, {"quantity": "the permittivity between fields of ±1 MV/cm along the most polarisable axis", "methods_and_checks": [{"for": ["n = 0"], "about": "DFT in VASP at 0 K, in small ordered cells, from structures that the learned potential PET-MAD proposed. Each functional has its own relaxations. Of the checks against measurements that bear on such cells, r²SCAN+rVV10 passed none and missed 1, as the members' records say."}, {"for": ["n = 1 in 4 formula units, Sr₇PbTi₄O₁₆", "n = 2 in 4 formula units, Sr₆Pb₂Ti₄O₁₆", "n = 4 in 4 formula units, Sr₄Pb₄Ti₄O₁₆"], "about": "DFT in VASP at 0 K, in small ordered cells, from structures that the learned potential PET-MAD proposed. Each functional has its own relaxations. Of the checks against measurements that bear on such cells, r²SCAN+rVV10 passed none and missed 1, as the members' records say. A doped cell is one arrangement in one shape of cell, either of which can decide the sign of a change."}], "members": [{"member": "n = 0", "r²SCAN+rVV10": 67.4, "PBEsol": 82.1, "LDA": 65.8}, {"member": "n = 1 in 4 formula units, Sr₇PbTi₄O₁₆", "note": "Its own record lists a doubt.", "r²SCAN+rVV10": 80.2, "PBEsol": 94.4, "LDA": 76.8}, {"member": "n = 2 in 4 formula units, Sr₆Pb₂Ti₄O₁₆", "note": "As the cell repeats, its added Pb atoms form endless rows of sites under 4 Å apart.", "r²SCAN+rVV10": 75.5, "PBEsol": 89.6, "LDA": 73.9}, {"member": "n = 4 in 4 formula units, Sr₄Pb₄Ti₄O₁₆", "note": "As the cell repeats, its added Pb atoms form endless sheets of sites under 4 Å apart.", "r²SCAN+rVV10": 54.7, "PBEsol": 59.7, "LDA": 56.3}], "agreement": {"margin": 2.3, "all methods": {"on_each_member's_sign": {"agree": 4, "disagree": 0}, "on_each_pair's_order": {"agree": 6, "disagree": 0}}, "PBEsol against r²SCAN+rVV10": {"on_each_member's_sign": {"agree": 4, "disagree": 0}, "on_each_pair's_order": {"agree": 6, "disagree": 0}, "mean_difference": 12.0, "mean_absolute_difference_as_percent_of_the_mean_size": 17.3, "mean_absolute_difference_in_changes_between_members_as_percent_of_their_mean_size": 34.5}, "LDA against r²SCAN+rVV10": {"on_each_member's_sign": {"agree": 4, "disagree": 0}, "on_each_pair's_order": {"agree": 6, "disagree": 0}, "mean_difference": -1.25, "mean_absolute_difference_as_percent_of_the_mean_size": 3.0, "mean_absolute_difference_in_changes_between_members_as_percent_of_their_mean_size": 17.7}}}, {"quantity": "the gap, in eV", "methods_and_checks": [{"for": ["n = 0"], "about": "DFT in VASP at 0 K, in small ordered cells, from structures that the learned potential PET-MAD proposed. Each functional has its own relaxations, but for the hybrids and any G₀W₀, which are on the r²SCAN+rVV10 structures. Of the checks against measurements that bear on such cells, HSE06 passed 1 and missed none, as the members' records say."}, {"for": ["n = 1 in 4 formula units, Sr₇PbTi₄O₁₆", "n = 2 in 4 formula units, Sr₆Pb₂Ti₄O₁₆", "n = 4 in 4 formula units, Sr₄Pb₄Ti₄O₁₆"], "about": "DFT in VASP at 0 K, in small ordered cells, from structures that the learned potential PET-MAD proposed. Each functional has its own relaxations, but for the hybrids and any G₀W₀, which are on the r²SCAN+rVV10 structures. Of the checks against measurements that bear on such cells, HSE06 passed 1 and missed none, as the members' records say. A doped cell is one arrangement in one shape of cell, either of which can decide the sign of a change."}], "members": [{"member": "n = 0", "r²SCAN+rVV10": 2.43, "PBEsol": 2.0, "LDA": 1.99, "HSE06": 3.55, "dielectric-dependent hybrid": 3.82, "G₀W₀": 4.24}, {"member": "n = 1 in 4 formula units, Sr₇PbTi₄O₁₆", "note": "Its own record lists a doubt.", "r²SCAN+rVV10": 1.47, "PBEsol": 1.13, "LDA": 1.01, "HSE06": 2.3, "dielectric-dependent hybrid": 2.53}, {"member": "n = 2 in 4 formula units, Sr₆Pb₂Ti₄O₁₆", "note": "As the cell repeats, its added Pb atoms form endless rows of sites under 4 Å apart.", "r²SCAN+rVV10": 1.75, "PBEsol": 1.4, "LDA": 1.26, "HSE06": 2.6, "dielectric-dependent hybrid": 2.76}, {"member": "n = 4 in 4 formula units, Sr₄Pb₄Ti₄O₁₆", "note": "As the cell repeats, its added Pb atoms form endless sheets of sites under 4 Å apart.", "r²SCAN+rVV10": 2.54, "PBEsol": 2.16, "LDA": 1.97, "HSE06": 3.51, "dielectric-dependent hybrid": 3.54}], "agreement": {"margin": 0.02, "all methods": {"on_each_member's_sign": {"agree": 4, "disagree": 0}, "on_each_pair's_order": {"agree": 5, "disagree": 1}}, "PBEsol against r²SCAN+rVV10": {"on_each_member's_sign": {"agree": 4, "disagree": 0}, "on_each_pair's_order": {"agree": 6, "disagree": 0}, "mean_difference": -0.375, "mean_absolute_difference_as_percent_of_the_mean_size": 18.3, "mean_absolute_difference_in_changes_between_members_as_percent_of_their_mean_size": 7.7}, "LDA against r²SCAN+rVV10": {"on_each_member's_sign": {"agree": 4, "disagree": 0}, "on_each_pair's_order": {"agree": 5, "disagree": 0, "too_close_to_tell": 1}, "mean_difference": -0.49, "mean_absolute_difference_as_percent_of_the_mean_size": 23.9, "mean_absolute_difference_in_changes_between_members_as_percent_of_their_mean_size": 10.8}, "HSE06 against r²SCAN+rVV10": {"on_each_member's_sign": {"agree": 4, "disagree": 0}, "on_each_pair's_order": {"agree": 5, "disagree": 1}, "mean_difference": 0.942, "mean_absolute_difference_as_percent_of_the_mean_size": 46.0, "mean_absolute_difference_in_changes_between_members_as_percent_of_their_mean_size": 25.4}, "dielectric-dependent hybrid against r²SCAN+rVV10": {"on_each_member's_sign": {"agree": 4, "disagree": 0}, "on_each_pair's_order": {"agree": 5, "disagree": 1}, "mean_difference": 1.11, "mean_absolute_difference_as_percent_of_the_mean_size": 54.5, "mean_absolute_difference_in_changes_between_members_as_percent_of_their_mean_size": 31.4}}}]}